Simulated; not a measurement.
{"reaction": "[Cu(C₂H₈N₂)(H₂O)₃]²⁺ + e⁻ ⇌ [Cu(C₂H₈N₂)(H₂O)]⁺ + 2 H₂O", "what": "Reduction of Cu(II) with 1 × ethylenediamine, at a net charge of +2, to Cu(I), with no proton", "ligand": {"name": "ethylenediamine", "as_a_neutral_molecule": "C₂H₈N₂", "SMILES_without_its_movable_protons,_and_with_its_donors_numbered": "[NH2:1]CC[NH2:2]"}, "about": "An equilibrium in water at 25 °C and infinite dilution, of the sort that decides what wet etches, cleans and polishes dissolve and keep in solution. A complex here has one central atom, and is given in its lowest form found, with whatever number of bound waters that has. Ions and ligands are crossed to fill series, so many of these species would really precipitate, polymerise or react further, or form too slowly to be seen, and none of that is considered.", "series": ["Reduction of M(II) with 1 × ethylenediamine, at a net charge of +2, to M(I), with no proton", "Reduction of Cu(II) with 1 × L, at a net charge of +2, to Cu(I), with no proton", "Reduction of Cu(II) with n × ethylenediamine, at a net charge of +2, to Cu(I), with no proton", "Reduction of Cu(II) with 1 × ethylenediamine, at a net charge of q, to Cu(I), with no proton"], "method": {"solvent": "There are two models of the water, both inside a continuum. The fuller one gives each solute 12 explicit outer waters, beyond any that are bound to its centre. The other has no outer waters. The continuum has no hydrogen bonds, and hydrates small or highly charged ions too weakly, so without outer waters a reaction that neutralises charge is often too favourable by many powers of ten.", "structures": "The learned potential OrbMol-v2, with a cheap continuum and corrections from DFT, searched the number of bound waters, the donors, the protons' places, the shape and the conformation. The lowest forms were then relaxed in B3LYP-D4 by PySCF, in C-PCM water with SMD's radii, with def2-SVP on H to F, def2-TZVP on heavier atoms (less the main groups' f functions), and diffuse functions on N, chalcogens and halogens. They were ranked by their free energy in ωB97M-V, the main method, less 8 kJ/mol for each bound water, which is our estimate of its gain from outer waters. The lowest was given outer waters, as were any close second and any likely form with one or two more bound waters, which may last only among outer ones. The lowest of those was then taken, by that method and the potential's vibrations, or by DFT's own where those were in doubt. It's used in every method. The model with no outer waters uses the form from which that cluster was begun, which needn't be its own lowest. Except under its clusters, a species is described below as it is with no outer waters.", "outer_waters": "The learned potential searched about 250 arrangements of the outer waters on that form, and B3LYP-D4 relaxed the whole of the likeliest cluster in which the solute keeps its protons and ligands. Its vibrations are from one-sided differences of DFT's forces, less the potential's estimate of their anharmonic error. A solute X has the chemical potential of X(H₂O)₁₂, less that of (H₂O)₁₂ at a twelfth of the liquid's concentration. One minimum so stands for the liquid's many arrangements. Bound waters may come off as it relaxes, which leaves more than 12 outer ones, and those further ones are subtracted at water's own chemical potential. The solute's conformation isn't searched again among the waters, so it may keep an inner hydrogen bond that they would really open. A free ligand, or an ion with only water's ligands, usually has the mean of two or three independent searches. Any CCSD(T) value with outer waters is ωB97M-V's, plus what CCSD(T) changes in the reaction without them, in which each proton is for this counted as H₃O⁺ less H₂O. There is none if a species has another form among the waters.", "free_energies": "All methods share the terms for nuclear motion: a rigid rotor with B3LYP-D4's unscaled harmonic vibrations, from differences of its forces, with Grimme's free-rotor entropy for modes under about 100 cm⁻¹. Small imaginary wavenumbers, which waters' nearly free turns often give, count as real. The terms include the spin's multiplicity and the symmetry number, which for a complex and its clusters is that of its donors on the nearest ideal polyhedron, halved if it's chiral and its ligand isn't. A linear complex has the whole molecule's, if that is larger. Other forms, conformers and orbital degeneracy aren't counted. Solutes are at 1 mol/L, and water is the pure liquid.", "energies": "Final energies are single points by PySCF, in the def2-TZVPD basis with density fitting, in SMD's continuum of water at 25 °C, with SMD18's radii for Br and I and at least 2 Å for each metal. Elements past Kr have def2's scalar-relativistic core potentials, and there is no other relativity, no spin–orbit coupling and no counterpoise correction. The second continuum is C-PCM, with 1.2 times the van der Waals radii (1.32 Å for H, and at least 2.4 Å for metals) and no surface tensions. The values in a vacuum are on the same structures. There most ions with two or more negative charges don't bind their last electrons, which only the basis holds in. Open shells are unrestricted. Several fillings of the centre's open shell were tried where its levels lie close.", "water": "With outer waters, a water molecule's chemical potential is the step from (H₂O)₁₂ to (H₂O)₁₃, by the means of about 16 searches of each. Without them, it's that of one molecule in the continuum, at 55.34 mol/L.", "protons": "With outer waters, the proton's chemical potential is calculated, as the step from (H₂O)₁₂ to H⁺(H₂O)₁₂. Without them it isn't calculated: its hydration free energy is −1112.5 kJ/mol, which Tissandier and colleagues derived from measurements (as given by Kelly, Cramer and Truhlar, J. Phys. Chem. B 111, 408).", "electrons": "The electron is at the standard hydrogen electrode, with H₂ gas at 1 bar calculated in the same method.", "properties": "Charges, spins and Wiberg's bond orders are of ωB97M-V's orbitals in SMD, in intrinsic atomic orbitals that are built on the free atoms' Hartree–Fock orbitals. The frontier levels are that calculation's too, where the lowest empty one is often a diffuse state, and the dipole is about the centre of mass.", "tests": "Of 464 species that were searched again with twice the starts, 13 came out over 14 kJ/mol lower with outer waters, which is 2.5 powers of ten in a constant, and 13 as much higher. The largest fall was 25 kJ/mol. Of 925 searches of outer waters on ions that had several, 1 ended over 25 kJ/mol above their middle one, or the lower of two. Such a stray is left out, but wouldn't be noticed in a complex with a ligand, which nearly always has only one. In 189 reactions with no outer waters, ωB97M-V/def2-QZVPPD was 2.9 kJ/mol from the main method on average (4.2% of their free energies' mean size). In 189 reactions with no outer waters, ωB97M-V by Psi4 was 0.9 kJ/mol from the main method on average (1.3% of their free energies' mean size).", "runs": "The runs below include those on rival forms, whose warnings needn't apply to the forms that are used."}, "results": [{"model": "with 12 outer waters", "equation": "[Cu(C₂H₈N₂)(H₂O)₃]²⁺ + e⁻ ⇌ [Cu(C₂H₈N₂)(H₂O)]⁺ + 2 H₂O", "known_error": "Against 76 potentials that were measured, or follow from measured constants, ωB97M-V's values with 12 outer waters were 0.20 V off on average (34% of their mean size), with a mean error of +0.12. The other methods' average misses were: PBE0-D3(BJ) 0.19, r²SCAN-D4 0.31, CCSD(T) 0.08 (on 12). Between like-charged cases that differ only in the ion or the ligand, the 104 changes were off by 35% of their measured mean size, and 96% of the 83 of 0.2 V or more had the right sign. Within one oxidation state, the 46 changes were off by 14% of their measured mean size, and 100% of the 35 of 0.2 V or more had the right sign. The check of ωB97M-V, whose marks were 0.3 V, 50% and 85%, was passed. For the 13 with this case's charges, the mean error was +0.08, with a standard deviation of 0.17. For the 12 with this ion, the mean error was −0.09, with a standard deviation of 0.09. Too few have this ligand to give an error for those.", "scatter": "Independent searches of one solute's outer waters scatter by about 6 kJ/mol, which here is a standard deviation of about 0.08 in the value.", "standard potential against the hydrogen electrode, in V": {"ωB97M-V": -0.14, "PBE0-D3(BJ)": -0.16, "r²SCAN-D4": -0.39}, "agreement": "The 3 methods agree in sign, and span 0.25, or 179% of ωB97M-V's value. They share the structures and the model of the water, whose errors aren't in that spread."}, {"model": "with no outer waters", "equation": "[Cu(C₂H₈N₂)(H₂O)₃]²⁺ + e⁻ ⇌ [Cu(C₂H₈N₂)(H₂O)]⁺ + 2 H₂O", "known_error": "Against 76 potentials that were measured, or follow from measured constants, ωB97M-V's values with no outer waters were 0.47 V off on average (83% of their mean size), with a mean error of +0.43. The other methods' average misses were: PBE0-D3(BJ) 0.36, r²SCAN-D4 0.27, LC-ωPBE-D3(BJ) 0.44, CCSD(T) 0.29 (on 12). Between like-charged cases that differ only in the ion or the ligand, the 104 changes were off by 29% of their measured mean size, and 99% of the 83 of 0.2 V or more had the right sign. Within one oxidation state, the 46 changes were off by 18% of their measured mean size, and 100% of the 35 of 0.2 V or more had the right sign. The check of ωB97M-V, whose marks were 0.3 V, 50% and 85%, was missed. For the 13 with this case's charges, the mean error was +0.54, with a standard deviation of 0.17. For the 12 with this ion, the mean error was +0.38, with a standard deviation of 0.18. Too few have this ligand to give an error for those.", "standard potential against the hydrogen electrode, in V": {"ωB97M-V": 0.37, "PBE0-D3(BJ)": 0.13, "r²SCAN-D4": -0.1, "LC-ωPBE-D3(BJ)": 0.34}, "agreement": "The 4 methods differ in sign, and span 0.47, or 127% of ωB97M-V's value. They share the structures and the model of the water, whose errors aren't in that spread.", "in_another_continuum": {"ωB97M-V in C-PCM": 0.52}}], "free_energy's_parts_kJ_per_mol, with H₂ as the reductant": {"ωB97M-V energy in a vacuum": 587.8, "ωB97M-V SMD solvation": 565.9, "the protons' cited hydration": -1112.5, "B3LYP-D4 nuclear motion, with spin and symmetry": -76.9, "total with no outer waters": -35.8, "ωB97M-V change to the model with outer waters": 49.3, "total with 12 outer waters": 13.5}, "species": [{"species": "[Cu(C₂H₈N₂)(H₂O)₃]²⁺", "spin": "doublet", "spins_tried": ["doublet"], "ωB97M-V_⟨S²⟩": 0.752, "coordination_number": 5, "shape": "square pyramidal", "opposite_each_other": ["H₂O and amine N of C₂H₈N₂", "H₂O and amine N of C₂H₈N₂"], "bonds_to_the_centre": [{"donor": "amine N of C₂H₈N₂", "B3LYP-D4_lengths_Å": [2.013, 2.023], "ωB97M-V_bond_orders": [0.28, 0.28]}, {"donor": "H₂O", "B3LYP-D4_lengths_Å": [2.039, 2.055, 2.278], "ωB97M-V_bond_orders": [0.16, 0.16, 0.07]}], "ωB97M-V_charges_e": {"Cu": 1.38, "C₂H₈N₂": 0.38, "H₂O, on average": 0.08}, "ωB97M-V_spin_on_the_centre": 0.7, "most_positive_proton": {"on": "O", "ωB97M-V_charge_e": 0.441, "B3LYP-D4_bond_length_Å": 0.972}, "ωB97M-V_levels_eV": {"highest filled": -10.313, "lowest empty": -0.76}, "ωB97M-V_dipole_D": 2.38, "ωB97M-V_SMD_solvation_energy_kJ_per_mol": -863.6, "B3LYP-D4_zero_point_energy_kJ_per_mol": 495.6, "symmetry_number": 1, "searched": {"relaxations by the learned potential": 528, "constitutions ranked by DFT": 34, "forms that DFT began to relax": 10}, "other_forms": [{"form": "[Cu(C₂H₈N₂)(H₂O)₄]²⁺", "spin": "doublet", "shape": "octahedral", "donors": {"amine N of C₂H₈N₂": 2, "H₂O": 4}, "free_energy_above_it_with_no_outer_waters_kJ_per_mol": {"ωB97M-V": 2.8, "PBE0-D3(BJ)": 5.2, "r²SCAN-D4": 3.8, "LC-ωPBE-D3(BJ)": 7.5}}, {"form": "[Cu(C₂H₈N₂)(H₂O)₂]²⁺", "spin": "doublet", "shape": "square planar", "donors": {"amine N of C₂H₈N₂": 2, "H₂O": 2}, "free_energy_above_it_with_no_outer_waters_kJ_per_mol": {"ωB97M-V": 14.1, "PBE0-D3(BJ)": 12.0, "r²SCAN-D4": 15.4, "LC-ωPBE-D3(BJ)": 10.3}}], "B3LYP-D4_harmonic_wavenumbers_cm⁻¹": "42i 24 55 59 85 98 148 158 164 167 220 267 272 297 320 371 396 419 475 476 516 522 608 631 653 677 885 897 978 1009 1060 1077 1081 1134 1267 1296 1322 1379 1419 1457 1463 1575 1576 1578 1583 1591 3070 3072 3125 3136 3468 3469 3542 3544 3736 3738 3761 3807 3812 3837", "B3LYP-D4_atoms_Å": "Cu 0.000 0.000 0.000; N 1.505 -0.107 1.333; C 2.625 0.725 0.834; C 2.034 2.002 0.259; N 0.978 1.622 -0.710; H 1.797 -1.076 1.489; H 1.164 0.246 2.233; H 3.347 0.947 1.634; H 3.143 0.156 0.048; H 2.811 2.618 -0.218; H 1.562 2.595 1.056; H 0.349 2.405 -0.903; H 1.393 1.350 -1.608; O 0.775 -1.623 -1.399; O -1.654 0.398 -1.124; O -1.154 -1.404 0.960; H 0.453 -1.539 -2.310; H 1.742 -1.626 -1.479; H -2.240 -0.371 -1.224; H -1.493 0.725 -2.026; H -0.826 -2.307 0.816; H -1.206 -1.300 1.925", "forms_compared_with_outer_waters": {"about": "Each is from its own search, and as DFT left it. Their free energies are by ωB97M-V and the learned potential's vibrations, and are unsure by about 10 kJ/mol. ", "forms": [{"form": "[Cu(C₂H₈N₂)(H₂O)₃]²⁺", "spin": "doublet", "shape": "square pyramidal", "donors": {"amine N of C₂H₈N₂": 2, "H₂O": 3}, "free_energy_kJ_per_mol": 0}, {"form": "[Cu(C₂H₈N₂)(H₂O)₄]²⁺", "spin": "doublet", "shape": "octahedral", "donors": {"amine N of C₂H₈N₂": 2, "H₂O": 4}, "free_energy_kJ_per_mol": 6}]}, "its_clusters_with_outer_waters": [{"hydrogen_bonds_given_to_the_outer_waters": 8, "hydrogen_bonds_taken_from_them": 2, "ωB97M-V_charge_on_them_e": 0.42, "B3LYP-D4_bonds_to_the_centre_Å": {"amine N of C₂H₈N₂": [2.023, 2.04], "H₂O": [2.018, 2.041, 2.3]}, "ωB97M-V_chemical_potential_less_that_with_no_outer_waters_kJ_per_mol": -15.9}], "the_first_cluster's_B3LYP-D4_atoms_Å": "Cu 0.000 0.000 0.000; N 1.120 -0.256 1.665; C 2.255 0.688 1.637; C 1.744 2.017 1.104; N 1.028 1.755 -0.163; H 1.441 -1.220 1.771; H 0.485 -0.047 2.451; H 2.702 0.811 2.636; H 3.024 0.280 0.965; H 2.571 2.729 0.961; H 1.029 2.459 1.814; H 0.413 2.533 -0.411; H 1.686 1.638 -0.941; O 1.269 -1.187 -1.508; O -1.362 0.710 -1.309; O -1.129 -1.644 0.431; H 0.712 -1.709 -2.131; H 1.728 -0.508 -2.059; H -2.136 0.154 -1.577; H -0.964 1.046 -2.154; H -0.557 -2.386 0.801; H -1.806 -1.419 1.130; O -3.560 -0.699 -2.017; H -3.267 -1.640 -1.982; H -3.926 -0.553 -2.902; O -0.249 1.484 -3.647; H -0.534 2.317 -4.051; H -0.555 0.758 -4.257; O -2.415 -3.129 -1.450; H -2.010 -2.624 -0.698; H -3.131 -3.662 -1.073; O -0.972 -0.651 -5.114; H -0.814 -1.389 -4.475; H -1.916 -0.698 -5.330; O -4.650 0.253 0.349; H -4.583 1.220 0.313; H -4.321 -0.059 -0.526; O -1.026 0.585 3.534; H -1.091 0.381 4.479; H -1.777 0.105 3.118; O -0.366 -2.586 -3.258; H 0.034 -3.384 -3.636; H -1.139 -2.901 -2.744; O 2.305 0.944 -2.858; H 1.451 1.221 -3.272; H 2.938 0.855 -3.586; O 2.763 -2.644 0.235; H 3.329 -3.283 -0.223; H 2.307 -2.132 -0.479; O 0.390 -3.664 1.202; H 1.292 -3.384 0.912; H 0.108 -4.320 0.523; O -2.985 -0.841 2.167; H -3.483 -1.513 2.658; H -3.637 -0.412 1.548; O -0.469 -5.259 -0.907; H -1.159 -4.638 -1.215; H -0.944 -6.076 -0.694"}, {"species": "[Cu(C₂H₈N₂)(H₂O)]⁺", "spin": "singlet", "coordination_number": 3, "shape": "distorted trigonal planar", "bonds_to_the_centre": [{"donor": "amine N of C₂H₈N₂", "B3LYP-D4_lengths_Å": [2.081, 2.1], "ωB97M-V_bond_orders": [0.17, 0.16]}, {"donor": "H₂O", "B3LYP-D4_lengths_Å": [2.002], "ωB97M-V_bond_orders": [0.16]}], "ωB97M-V_charges_e": {"Cu": 0.72, "C₂H₈N₂": 0.19, "H₂O": 0.09}, "most_positive_proton": {"on": "O", "ωB97M-V_charge_e": 0.438, "B3LYP-D4_bond_length_Å": 0.971}, "ωB97M-V_levels_eV": {"highest filled": -8.299, "lowest empty": 0.581}, "ωB97M-V_dipole_D": 1.74, "ωB97M-V_SMD_solvation_energy_kJ_per_mol": -236.1, "B3LYP-D4_zero_point_energy_kJ_per_mol": 362.5, "symmetry_number": 2, "searched": {"relaxations by the learned potential": 528, "constitutions ranked by DFT": 28, "forms that DFT began to relax": 13}, "other_forms": [{"form": "[Cu(C₂H₈N₂)(H₂O)₂]⁺", "spin": "singlet", "shape": "tetrahedral", "donors": {"amine N of C₂H₈N₂": 2, "H₂O": 2}, "free_energy_above_it_with_no_outer_waters_kJ_per_mol": {"ωB97M-V": 9.8, "PBE0-D3(BJ)": 10.9, "r²SCAN-D4": 7.3, "LC-ωPBE-D3(BJ)": 12.6}}, {"form": "[Cu(C₂H₈N₂)(H₂O)₂]⁺", "spin": "singlet", "shape": "T-shaped", "donors": {"amine N of C₂H₈N₂": 1, "H₂O": 2}, "free_energy_above_it_with_no_outer_waters_kJ_per_mol": {"ωB97M-V": 28.4, "PBE0-D3(BJ)": 23.3, "r²SCAN-D4": 19.6, "LC-ωPBE-D3(BJ)": 31.3}}], "B3LYP-D4_harmonic_wavenumbers_cm⁻¹": "24 70 120 145 214 253 276 344 394 423 451 494 565 592 864 876 954 983 996 1061 1091 1109 1266 1296 1332 1382 1413 1456 1463 1580 1584 1587 3041 3047 3094 3107 3485 3486 3557 3558 3753 3823", "B3LYP-D4_atoms_Å": "Cu 0.000 0.000 0.000; N -1.733 -0.798 -0.878; C -2.622 0.362 -1.101; C -1.807 1.567 -1.565; N -0.729 1.856 -0.595; H -2.209 -1.516 -0.329; H -1.493 -1.236 -1.771; H -3.116 0.597 -0.145; H -3.410 0.145 -1.841; H -1.337 1.343 -2.535; H -2.477 2.431 -1.708; H -1.108 2.352 0.216; H -0.033 2.480 -1.006; O 1.613 -0.772 0.900; H 2.068 -0.192 1.531; H 1.476 -1.611 1.371", "forms_compared_with_outer_waters": {"about": "Each is from its own search, and as DFT left it. Their free energies are by ωB97M-V and the learned potential's vibrations, and are unsure by about 10 kJ/mol. ", "forms": [{"form": "[Cu(C₂H₈N₂)(H₂O)]⁺", "spin": "singlet", "shape": "T-shaped", "donors": {"amine N of C₂H₈N₂": 2, "H₂O": 1}, "free_energy_kJ_per_mol": 0}, {"form": "[Cu(C₂H₈N₂)(H₂O)₂]⁺", "spin": "singlet", "shape": "tetrahedral", "donors": {"amine N of C₂H₈N₂": 2, "H₂O": 2}, "free_energy_kJ_per_mol": 2}]}, "its_clusters_with_outer_waters": [{"hydrogen_bonds_given_to_the_outer_waters": 5, "hydrogen_bonds_taken_from_them": 1, "ωB97M-V_charge_on_them_e": 0.21, "B3LYP-D4_bonds_to_the_centre_Å": {"amine N of C₂H₈N₂": [2.006, 2.2], "H₂O": [1.985]}, "ωB97M-V_chemical_potential_less_that_with_no_outer_waters_kJ_per_mol": 8.3}], "the_first_cluster's_B3LYP-D4_atoms_Å": "Cu 0.000 0.000 0.000; N -1.848 -0.573 -0.529; C -2.632 0.645 -0.818; C -1.791 1.653 -1.601; N -0.541 1.943 -0.879; H -2.287 -1.117 0.219; H -1.806 -1.181 -1.357; H -2.938 1.089 0.143; H -3.550 0.414 -1.385; H -1.528 1.225 -2.581; H -2.395 2.558 -1.787; H -0.711 2.561 -0.080; H 0.131 2.414 -1.485; O 1.797 -0.198 0.819; H 1.986 0.625 1.344; H 1.826 -0.938 1.483; O 0.685 -3.410 -1.205; H 1.467 -2.802 -1.269; H 1.015 -4.281 -1.473; O 1.092 -0.071 4.272; H 1.277 -0.214 5.212; H 1.348 -0.905 3.808; O -0.612 2.897 2.069; H -0.787 3.634 2.674; H 0.334 2.657 2.224; O -2.435 -1.941 2.204; H -2.065 -1.088 2.528; H -1.657 -2.471 1.925; O 4.144 3.416 3.033; H 4.974 2.915 2.988; H 4.143 3.803 3.923; O 1.915 1.885 2.503; H 2.718 2.412 2.728; H 1.734 1.297 3.272; O -1.453 0.461 3.243; H -0.595 0.255 3.677; H -1.279 1.305 2.772; O 1.715 -2.172 2.643; H 1.001 -2.747 2.248; H 2.494 -2.736 2.754; O -1.342 -2.497 -2.868; H -0.622 -2.868 -2.305; H -1.988 -3.215 -2.948; O 2.761 -1.631 -1.364; H 2.591 -1.035 -0.603; H 3.631 -2.022 -1.192; O -0.237 -3.503 1.409; H 0.059 -3.489 0.467; H -0.356 -4.453 1.643; O -0.571 -6.168 2.068; H -1.507 -6.422 2.107; H -0.225 -6.384 2.949"}], "run_times": ["a search by a learned potential (OrbMol-v2, with a cheap continuum), with single points by B3LYP-D4 in C-PCM water in PySCF, 3 runs (3 to 28 atoms): 18 to 409 s each on 8 vCPUs (AMD EPYC).", "relaxation of the likeliest forms by B3LYP-D4 in C-PCM water, in PySCF (28 atoms): 1,015 s on 16 vCPUs (AMD EPYC).", "a search by a learned potential (OrbMol-v2, with a cheap continuum), with single points and forces by B3LYP-D4 in C-PCM water in PySCF, 4 runs (22 to 28 atoms): 330 to 570 s each on 8 vCPUs (AMD EPYC).", "relaxation of the likeliest forms by B3LYP-D4 in C-PCM water, in PySCF, 3 runs (22 to 25 atoms): 121 to 516 s each on 8 vCPUs (AMD EPYC, Intel Xeon).", "relaxation of the likeliest forms by B3LYP-D4 in C-PCM water, in PySCF (3 atoms): 17 s on 4 vCPUs (AMD EPYC).", "vibrations by B3LYP-D4 in C-PCM water, in PySCF, 2 runs (2 to 3 atoms): 5 to 7 s each on 4 vCPUs (AMD EPYC).", "def2-TZVPD single points in PySCF, in four functionals in SMD water, and in ωB97M-V also in C-PCM and a vacuum, 13 runs (2 to 25 atoms): 5 to 859 s each on 4 vCPUs (AMD EPYC, Intel Xeon).", "vibrations by B3LYP-D4 in C-PCM water, in PySCF, 6 runs (16 to 25 atoms): 169 to 857 s each on 16 vCPUs (AMD EPYC, Intel Xeon).", "a search of outer waters by a learned potential (OrbMol-v2, with a cheap continuum), 4 runs (52 to 61 atoms): 486 to 1,569 s each on 32 vCPUs (AMD EPYC, Intel Xeon).", "relaxation with outer waters by B3LYP-D4 in C-PCM water, in PySCF (61 atoms): 1,069 s on 32 vCPUs (AMD EPYC).", "def2-TZVPD single points in PySCF, in three functionals in SMD water, 2 runs (58 to 61 atoms): 1,078 to 1,087 s each on 32 vCPUs (AMD EPYC, Intel Xeon).", "relaxation with outer waters by B3LYP-D4 in C-PCM water, in PySCF, 3 runs (52 to 58 atoms): 865 to 1,930 s each on 16 vCPUs (AMD EPYC, Intel Xeon).", "vibrations with outer waters by B3LYP-D4 in C-PCM water, in PySCF, 6 runs (52 to 58 atoms): 1,384 to 1,915 s each on 32 vCPUs (AMD EPYC, Intel Xeon).", "def2-TZVPD single points in PySCF, in three functionals in SMD water, 2 runs (52 to 55 atoms): 838 to 1,739 s each on 16 vCPUs (AMD EPYC, Intel Xeon).", "relaxation by B3LYP-D4 in C-PCM water, in PySCF (2 atoms): 17 s on 4 vCPUs (AMD EPYC)."]}